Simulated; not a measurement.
{"formula": "SrAlSn3", "space_group": "C2/m", "property": "relaxed structure and formation energy", "method": {"name": "r²SCAN", "program": "dft", "known_error": "On alloys and other crystals with few anions or none in our tests, it missed measured formation enthalpies by 0.05 eV per atom and volumes by 1.5% on average. Its competing phases and elements may have used any of our builds. Put on one zero, their energies agreed within 0.13 meV per atom in nine of ten, but about one magnetic run in fifty ended in another state."}, "notes": ["The values with spin–orbit coupling rest on a further run, with no atom moved. All the others leave it out.", "The hull is built from a list of measured and predicted phases of these elements, in the same method. Most of those were relaxed by a learned potential and then loosely by DFT, which in a few left the potential's cell as it was.", "The states at the Fermi level are averaged over about 0.1 eV.", "A label such as Sn1 counts that element's sites, in the structure's order.", "The formation energy is relative to fcc Sr (ferromagnetic in r²SCAN, unlike the real metal; the moments lower that metal by about 8 meV per Sr atom), fcc Al and grey Sn.", "Our list of phases has no other structure of this formula, so none was compared.", "r²SCAN puts grey tin, the reference for Sn, about 0.1 eV per atom too far below white tin, the metal (against the real difference in Mehl et al., arXiv:2010.07168). So a metal's formation energy can be about 0.1 eV too high for each Sn atom, as our fit to measured intermetallics also finds, with a wide scatter. That changes its energy above the hull only where elemental Sn is a competing phase."], "structure": {"cell": {"a": 16.898, "b": 5.325, "c": 6.727, "beta": 111.55}, "sites": [["Sr", "4i", 0.1481, 0, 0.2688], ["Al", "4i", 0.4927, 0, 0.1903], ["Sn", "4i", 0.0514, 0, 0.7283], ["Sn", "4i", 0.2354, 0, 0.8446], ["Sn", "4i", 0.3695, 0, 0.4019]], "relaxed_in": "r²SCAN", "before_relaxation": {"source": "a calculated one from the Alexandria database", "space_group": "C2/m", "cell": {"a": 16.6, "b": 5.463, "c": 6.72, "beta": 113.49}, "sites": [["Sr", "4i", 0.1422, 0, 0.2753], ["Al", "4i", 0.4814, 0, 0.1761], ["Sn", "4i", 0.0614, 0, 0.728], ["Sn", "4i", 0.2563, 0, 0.8756], ["Sn", "4i", 0.3669, 0, 0.4062]]}}, "values": {"formation_energy_eV_per_atom": -0.228, "energy_above_hull_meV_per_atom": 134, "cohesive_energy_eV_per_atom": 3.26, "band_gap_eV": 0.0, "states_at_fermi_level_per_eV_per_atom": 0.37, "unenhanced_sommerfeld_coefficient_mJ_per_K2_per_mol_of_atoms": 0.86, "density_g_per_cm3": 5.55, "volume_Å3_per_atom": 28.15, "magnetic_order": "none", "formation_energy_with_spin_orbit_eV_per_atom": -0.228, "band_gap_with_spin_orbit_eV": 0.0, "states_at_fermi_level_with_spin_orbit_per_eV_per_atom": 0.37, "dimensions_of_bonding": 3, "is_polar": false, "nearest_neighbours_Å": {"Al–Al": 2.66, "Al–Sn": 2.87, "Sn–Sn": 2.91, "Sr–Sn": 3.38}, "neighbours": {"Sr": "9 Sn at 3.38 to 3.66 Å and 2 Al at 3.64 Å [1 more Sn at 3.99 Å]", "Al": "1 Al at 2.66 Å, 4 Sn (3 at 2.87 and 1 at 2.92 Å) and 2 Sr at 3.64 Å", "Sn1": "2 Al at 2.87 Å, 4 Sn (1 at 2.91, 1 at 2.92 and 2 at 3.24 Å) and 2 Sr at 3.38 and 3.39 Å [1 more Sr at 3.99 Å]", "Sn2": "6 Sn (1 at 2.91 and 5 at 3.29 to 3.60 Å) and 4 Sr (2 at 3.56, 1 at 3.60 and 1 at 3.66 Å)", "Sn3": "2 Al at 2.87 and 2.92 Å (90° apart), 5 Sn (2 at 3.24, 2 at 3.29 and 1 at 3.60 Å) and 3 Sr (1 at 3.51 and 2 at 3.55 Å)"}, "lowest_mixture_of_other_formulas": [{"formula": "SrSn2", "space_group": "P6_3mc", "share_of_atoms": 0.6, "formation_energy_eV_per_atom": -0.604, "structure_is_by_analogy": true}, {"formula": "Al", "share_of_atoms": 0.2}, {"formula": "Sn", "share_of_atoms": 0.2}], "energy_above_that_mixture_meV_per_atom": 134}, "notes_on_the_results": {"notes": ["DFT reaches this structure both by itself and after a learned potential has taken the relaxation's first steps. No distortion of lower symmetry was looked for, except any that an order of spins or orbitals brings, so the crystal may be unstable against one.", "No moments survive from a start with parallel spins."]}, "run_times": {"relaxation_and_ground_state": ["The learned potential PET-MAD, first guess at the structure, which DFT may not use (10 atoms): 8 s on 4 vCPUs (AMD EPYC).", "r²SCAN single point, 3 runs (10 atoms): from 17 s (128 k-points, light settings) to 34 s (36 k-points, spin-polarised) on 4 vCPUs (Intel Xeon), summing to 70 s.", "r²SCAN single point, 2 runs (10 atoms): 12 s (128 k-points, spin-polarised, light settings) and 16 s (320 k-points) on 16 vCPUs (Intel Xeon).", "r²SCAN relaxation, 2 runs (10 atoms): 11 s (48 k-points, 8 steps) and 17 s (144 k-points, 6 steps) on 16 vCPUs (Intel Xeon).", "r²SCAN single point with band energies (10 atoms, 200 k-points, bands at 242 k-points): 21 s on 16 vCPUs (Intel Xeon).", "r²SCAN single point with density of states (10 atoms, 72 k-points, 576-point k-mesh for the density of states): 9 s on 16 vCPUs (Intel Xeon).", "r²SCAN+SOC single point with density of states (10 atoms, 72 k-points, 576-point k-mesh for the density of states): 1.8 min on 16 vCPUs (Intel Xeon).", "Together these used 57 vCPU-minutes."]}}